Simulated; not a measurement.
{"formula": "CaMn7O12", "space_group": "Im-3", "property": "vacancy", "of": {"defect": "Mn vacancy", "site": ["Mn", "8c", 0.25, 0.25, 0.25], "charge": 0}, "method": {"name": "r²SCAN+U (U = 1.7 eV on Mn) supercell, relaxed in a fixed cell", "program": "dft", "known_error": ""}, "notes": ["It is in a ferromagnetic supercell of 80 atoms that repeats every 10.4 Å.", "No start put an electron or a hole on a chosen atom, so a lower state in which one is trapped may have been missed.", "With a U, the energy of elemental Mn has a shift that is fitted to measured formation enthalpies.", "In the compound the chemical potential of Mn is at most its element's, and wherever it is lower, the vacancy costs less by as much.", "An element's sites are numbered in the order in which the structure lists them.", "The remaining notes are on the crystal's structure and ground state.", "r²SCAN+U can choose the wrong magnetic order, or give one to a crystal that really has none."], "caution": "The crystal's structure or ground state is in some doubt; see the notes after the results.", "values": {"formation_energy_with_its_atom_put_in_its_element_eV": 4.88, "the_same_with_no_atom_moved_eV": 7.21, "element_as": "Mn's fitted energy", "change_of_net_moment_muB": -7.0}, "structure": {"cell": {"a": 7.388}, "sites": [["Ca", "2a", 0, 0, 0], ["Mn", "6b", 0, 0.5, 0.5], ["Mn", "8c", 0.25, 0.25, 0.25], ["O", "24g", 0, 0.1783, 0.309]], "relaxed_in": "r²SCAN+U (U = 1.7 eV on Mn)", "starting_structure": "a calculated one from the Materials Project"}, "ground_state": {"method": "r²SCAN+U", "program": "dft", "energy_above_hull_meV_per_atom": 0, "magnetic_order": "ferromagnetic", "kind_of_order_is_decided_in_this_method": false}, "notes_on_the_results": {"notes": ["Of the sites that DFT relaxed, the cheapest is Mn2.", "Relaxing moves the nearest atoms: 6 O by 0.15 Å outwards.", "A learned potential (PET-OMat) gave DFT its first guesses, and found no other low minimum by pushing the atoms around this vacancy. From the undistorted crystal, DFT reached the same energy. Also relaxed: Mn1, 0.64 eV higher (its largest move is O's 0.15 Å). That comparison is only on the relaxation's coarser k-points.", "The remaining notes are on the crystal's structure and ground state.", "The Mn ions lie on a symmetry axis and, by a rough count from the net moment, may have their d level partly filled, and no run started from a Jahn–Teller distortion that alternates from ion to ion. So r²SCAN+U could have missed a gap that needs such a distortion, or an order of the orbitals or charges.", "The ground state's Fermi level lies about 1.0 eV above a gap of about 0.5 eV, with 3 electrons between them for every 20 atoms.", "The crystal comes out as a metal with its U, which suits insulators: a U favours moments, and an order of charges or orbitals that would open a gap can be missed."]}, "run_times": {"this_property": ["The learned potential PET-OMat, relaxations of a supercell with a vacancy (79 atoms, 2 defect positions): 49 s on 16 vCPUs (AMD EPYC).", "r²SCAN+U relaxation in a fixed cell, 4 runs (3×3×3 k-mesh, spin-polarised): from 63 s (80 atoms, 5 steps) to 97 s (79 atoms, 10 steps) on 16 vCPUs (AMD EPYC), summing to 5.3 min.", "r²SCAN+U single point, 4 runs (spin-polarised): from 30 s (20 atoms, 864 k-points) to 3.7 min (79 atoms, 6×6×6 k-mesh) on 16 vCPUs, summing to 5.6 min.", "r²SCAN+U single point (20 atoms, 108 k-points, spin-polarised): 17 s on 4 vCPUs (AMD EPYC).", "Together these used 3.2 vCPU-hours.", "Its runs, timed or not, include those on the perfect crystal, but not any shared ones behind its element's energy."]}}